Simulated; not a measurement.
{"formula": "SrTcF6", "space_group": "R-3m", "property": "Bader charges", "method": {"name": "r²SCAN, with Bader's analysis of the density", "program": "our DFT code", "known_error": "In our tests on over 100 crystals, our DFT code's and VASP's mean charges of an element differed by 0.01 e in the median, and by about 0.3 e at most, in perchlorates, where our DFT code's match a calculation with all the electrons."}, "notes": ["A Bader charge is not an oxidation state: in a salt it's usually smaller, and in an alloy it also counts how the atoms share the space.", "Our own script averages the atoms' charges, and gives any maximum of the density on a bond between two like atoms of a non-metal or metalloid to those atoms.", "The remaining notes are on the crystal's structure and ground state.", "r²SCAN can choose the wrong magnetic order, or give one to a crystal that really has none."], "caution": "The crystal's structure or ground state is in some doubt; see the notes after the results.", "values": {"mean_charges_e": {"Sr": 1.79, "Tc": 2.41, "F": -0.7}, "mean_basin_volumes_Å3": {"Sr": 16.8, "Tc": 10.4, "F": 13.3}}, "structure": {"cell": {"a": 7.225, "c": 7.112}, "sites": [["Sr", "3a", 0, 0, 0], ["Tc", "3b", 0, 0, 0.5], ["F", "18h", 0.1208, 0.8792, 0.6703]], "relaxed_in": "r²SCAN", "starting_structure": "a calculated one from the Alexandria database"}, "ground_state": {"method": "r²SCAN", "program": "our DFT code", "energy_above_hull_meV_per_atom": 7, "magnetic_order": "ferromagnetic", "kind_of_order_is_decided_in_this_method": false}, "notes_on_the_results": {"notes": ["The remaining notes are on the crystal's structure and ground state.", "The crystal's relaxation began in space group C2/m with 8 atoms in the primitive cell, and ended within 0.03 Å of the higher symmetry of space group R-3m.", "The crystal lies 7 meV per atom above another structure of this formula, one built by analogy with a form of BaIrF₆, in space group R-3.", "The magnetic order is undecided, since the lowest states are too close to rank with confidence.", "The gap depends on the order: in r²SCAN and on the same k-points, another state, with opposed spins and no net moment, has a gap that is 0.20 eV wider.", "Without a U, the gap in r²SCAN of a compound with moments on an open d shell can be several times too narrow."]}, "run_times": {"this_property": ["Our DFT code, r²SCAN single point with Bader charges (8 atoms, 360 k-points, spin-polarised): 14 s on 16 vCPUs (Intel Xeon)."]}}